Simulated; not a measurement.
{"formula": "Rh2PtZn", "space_group": "Cm", "property": "relaxed structure and formation energy", "method": {"name": "r²SCAN", "program": "dft", "known_error": "On alloys and other crystals with few anions or none in our tests, it missed measured formation enthalpies by 0.05 eV per atom and volumes by 1.5% on average. Its competing phases and elements may have used any of our builds. Put on one zero, their energies agreed within 0.13 meV per atom in nine of ten, but about one magnetic run in fifty ended in another state."}, "notes": ["A learned potential took the relaxation's first steps, and DFT finished it. No distortion of lower symmetry was looked for, except any that an order of spins or orbitals brings, so the crystal may be unstable against one.", "The values with spin–orbit coupling rest on a further run, with no atom moved. All the others leave it out.", "The hull is built from a list of measured and predicted phases of these elements, in the same method. Most of those were relaxed by a learned potential and then loosely by DFT, which in a few left the potential's cell as it was.", "In our tests the cohesive energies of 22 transition metals missed by 0.4 eV per atom on average, and a compound carries its elements' errors in proportion.", "The states at the Fermi level are averaged over about 0.1 eV.", "A label such as Rh1 counts that element's sites, in the structure's order.", "The formation energy is relative to fcc Rh, fcc Pt and hcp Zn.", "Our list of phases has no other structure of this formula, so none was compared."], "values": {"formation_energy_eV_per_atom": -0.246, "energy_above_hull_meV_per_atom": 70, "cohesive_energy_eV_per_atom": 4.75, "band_gap_eV": 0.0, "states_at_fermi_level_per_eV_per_atom": 0.82, "unenhanced_sommerfeld_coefficient_mJ_per_K2_per_mol_of_atoms": 1.93, "density_g_per_cm3": 13.79, "volume_Å3_per_atom": 14.03, "magnetic_order": "none", "formation_energy_with_spin_orbit_eV_per_atom": -0.242, "band_gap_with_spin_orbit_eV": 0.0, "states_at_fermi_level_with_spin_orbit_per_eV_per_atom": 0.82, "dimensions_of_bonding": 3, "is_polar": true, "nearest_neighbours_Å": {"Rh–Rh": 2.65, "Pt–Zn": 2.67}, "neighbours": {"Rh1": "5 Rh (3 at 2.65 and 2 at 2.73 Å), 4 Pt (2 at 2.69 and 2 at 2.73 Å) and 3 Zn (2 at 2.71 and 1 at 2.77 Å) [cuboctahedron]", "Rh2": "5 Rh (3 at 2.65 and 2 at 2.73 Å), 4 Zn (2 at 2.67 and 2 at 2.74 Å) and 3 Pt (1 at 2.75 and 2 at 2.76 Å) [cuboctahedron]", "Pt": "3 Zn (1 at 2.67 and 2 at 2.68 Å), 7 Rh at 2.69 to 2.76 Å and 2 Pt at 2.73 Å [cuboctahedron]", "Zn": "3 Pt (1 at 2.67 and 2 at 2.68 Å), 7 Rh at 2.67 to 2.77 Å and 2 Zn at 2.73 Å [cuboctahedron]"}, "lowest_mixture_of_other_formulas": [{"formula": "PtZn", "space_group": "P4/mmm", "share_of_atoms": 0.5, "formation_energy_eV_per_atom": -0.632, "structure_is_from": "the Materials Project"}, {"formula": "Rh", "share_of_atoms": 0.5}], "energy_above_that_mixture_meV_per_atom": 70}, "structure": {"cell": {"a": 8.944, "b": 2.734, "c": 4.672, "beta": 100.65}, "sites": [["Rh", "2a", 0, 0, 0], ["Rh", "2a", 0.2522, 0, 0.779], ["Pt", "2a", 0.4982, 0, 0.504], ["Zn", "2a", 0.7483, 0, 0.2689]], "relaxed_in": "r²SCAN", "before_relaxation": {"source": "a calculated one from the Alexandria database", "space_group": "Cm", "cell": {"a": 9.031, "b": 2.761, "c": 4.724, "beta": 100.38}, "sites": [["Rh", "2a", 0, 0, 0], ["Rh", "2a", 0.2529, 0, 0.777], ["Pt", "2a", 0.5001, 0, 0.505], ["Zn", "2a", 0.7496, 0, 0.2679]]}}, "notes_on_the_results": {"notes": ["No lower state came from starting with parallel or opposed spins."]}, "run_times": {"relaxation_and_ground_state": ["The learned potential PET-MAD, first guess at the structure, which DFT may not use (4 atoms): 11 s on 4 vCPUs (AMD EPYC).", "r²SCAN single point, 14 runs: from 15 s (4 atoms, 648 k-points, light settings) to 59 s (8 atoms, 324 k-points, spin-polarised, light settings) on 4 vCPUs (Intel Xeon), summing to 7.1 min.", "r²SCAN single point, 2 runs (8 atoms, 320 k-points, spin-polarised, light settings): 18 to 24 s each on 16 vCPUs (Intel Xeon).", "r²SCAN relaxation, 2 runs (4 atoms, 5 steps): 14 s (756 k-points) and 45 s (3,960 k-points) on 16 vCPUs (Intel Xeon).", "r²SCAN single point with band energies (4 atoms, 900 k-points, bands at 914 k-points): 17 s on 16 vCPUs (Intel Xeon).", "r²SCAN single point with density of states (4 atoms, 2,940 k-points): 46 s on 16 vCPUs (Intel Xeon).", "r²SCAN+SOC single point with density of states (4 atoms, 2,940 k-points): 56 s on 16 vCPUs (Intel Xeon).", "Together these used 88 vCPU-minutes."]}}